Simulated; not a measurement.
{"material": "amorphous Hf₀.₆Y₀.₄O₁.₈ on 4H-SiC", "family": "amorphous insulators on GaN and silicon carbide", "design": {"channel": "4H-SiC", "host": "Hf", "guest": "Y", "share": 0.4, "nitrogen": 0}, "what": "one periodic stack of amorphous Hf₀.₆Y₀.₄O₁.₈ and 4H-SiC(0001), with two interfaces", "formula": "Hf21Y14C120H24O75Si120", "method": "Quenched from the melt with the learned potential PET-MAD, and partly relaxed in r²SCAN with the channel's inner planes held. The barriers use this stack's line-up, HSE06 edges for the channel, and dielectric-dependent PBE0 edges for the vibrating glass. The channel is two mirrored halves, whose backs are capped with hydrogen and face each other across a gap.", "check_against_measurements": {"summary": "Barriers for holes were compared with 18 photoemission values from three groups, mostly of simple oxides on GaN. A change of insulator within one group's values was 0.63 eV off, against 1.03 eV for predicting no change, but among the metal oxides alone it was hardly better than predicting no change. Barriers for electrons failed the same check (1.6 eV off, no better than no change), and oxynitrides, the interface's own dipole and the other properties are unchecked.", "properties": {"barrier for holes": {"bar": "missed, with an error in a change of 0.63 eV, where 0.5 was allowed and predicting no change gives 1.03", "least_change_taken_as_resolved": "0.65 eV"}}, "failed": {"barrier for electrons": "an error in a change of 1.63 eV, against a bar of 0.50 and 1.60 for predicting no change"}}, "known_limit": "Against 12 measured cases on GaN and SiC, ten of this method's conduction edges were within about 0.8 eV, as often high as low. MgO's was about 3 eV too low, and that of an oxide of Al and Ti 1.5 eV too high. So a change in the barrier for electrons between insulators was no better than predicting none.", "caveats": ["By our own rule, a cell is partly crystallised if its cations' strongest Bragg peak is over half a perfect crystal's. Glassy ones have 0.15 to 0.4 of it, and some lie between.", "The hybrid's gaps of these glasses can miss those of real films by about 2 eV either way. Silica's is 9.9 eV against a measured 8.9 (Afanas'ev and Stesmans, 2000), and MgO's barriers on GaN are 2.3 eV for holes and 0.1 for electrons, against a measured 1.2 and 2.8 (Supardan and colleagues, 2019)."], "against_photoemission": "This very pair wasn't compared. In the check's HfO₂ on 4H-SiC, the insulator's conduction edge over the channel's valence edge is 0.23 eV above one group's measured value, and the barrier for holes is 0.57 eV above one group's measured value. This design may miss by another amount.", "quench_ps": 13.8, "partly_crystallised": false, "strongest_bragg_peak_of_the_cations": 0.411, "barriers_ev": {"electrons": 0.484, "holes": 2.596}, "r2scan_gap_at_one_k_point_ev": 2.405, "largest_force_left_ev_angstrom": 0.088, "structure_from_learned_potential": {"lattice_angstrom": [[9.228, 5.328, 0.0], [-9.228, 5.328, 0.0], [0.0, 0.0, 44.409]], "sites_fractional": [["Si", 0.0051, 0.5094, 0.6183], ["Si", 0.167, 0.8423, 0.6177], ["Si", 0.0085, 0.0112, 0.6166], ["Si", 0.1764, 0.3394, 0.6178], ["Si", 0.3399, 0.6714, 0.6178], ["Si", 0.3413, 0.1709, 0.617], ["Si", 0.51, 0.5004, 0.6166], ["Si", 0.674, 0.8332, 0.6186], ["Si", 0.5018, 0.999, 0.6192], ["Si", 0.6711, 0.3334, 0.6186], ["Si", 0.8351, 0.6675, 0.6167], ["Si", 0.8349, 0.1681, 0.619], ["C", 0.1718, 0.6737, 0.6041], ["C", 0.3374, 0.0022, 0.6037], ["C", 0.1745, 0.1737, 0.6026], ["C", 0.3402, 0.5041, 0.6037], ["C", 0.5067, 0.8355, 0.604], ["C", 0.5064, 0.334, 0.6025], ["C", 0.6715, 0.6693, 0.6025], ["C", 0.8375, 0.0039, 0.604], ["C", 0.6689, 0.1661, 0.6041], ["C", 0.8373, 0.502, 0.6033], ["C", 0.0007, 0.8385, 0.6031], ["C", 0.0048, 0.338, 0.6055], ["Si", 0.1675, 0.668, 0.561], ["Si", 0.3343, 0.0003, 0.5609], ["Si", 0.168, 0.1681, 0.5603], ["Si", 0.3344, 0.5006, 0.5608], ["Si", 0.5013, 0.8338, 0.5611], ["Si", 0.5012, 0.3332, 0.5604], ["Si", 0.6674, 0.6673, 0.5603], ["Si", 0.8335, 0.0005, 0.5609], ["Si", 0.6667, 0.1662, 0.5612], ["Si", 0.8338, 0.5, 0.5607], ["Si", 0.9999, 0.8342, 0.5605], ["Si", 0.0005, 0.334, 0.5614], ["C", 0.1667, 0.5, 0.5463], ["C", 0.3333, 0.8333, 0.5463], ["C", 0.1667, 1.0, 0.5463], ["C", 0.3333, 0.3333, 0.5463], ["C", 0.5, 0.6667, 0.5463], ["C", 0.5, 0.1667, 0.5463], ["C", 0.6667, 0.5, 0.5463], ["C", 0.8333, 0.8333, 0.5463], ["C", 0.6667, 1.0, 0.5463], ["C", 0.8333, 0.3333, 0.5463], ["C", 0.0, 0.6667, 0.5463], ["C", 0.0, 0.1667, 0.5463], ["Si", 0.1667, 0.5, 0.5037], ["Si", 0.3333, 0.8333, 0.5037], ["Si", 0.1667, 1.0, 0.5037], ["Si", 0.3333, 0.3333, 0.5037], ["Si", 0.5, 0.6667, 0.5037], ["Si", 0.5, 0.1667, 0.5037], ["Si", 0.6667, 0.5, 0.5037], ["Si", 0.8333, 0.8333, 0.5037], ["Si", 0.6667, 1.0, 0.5037], ["Si", 0.8333, 0.3333, 0.5037], ["Si", 0.0, 0.6667, 0.5037], ["Si", 0.0, 0.1667, 0.5037], ["C", 0.1667, 0.6667, 0.4895], ["C", 0.3333, 0.0, 0.4895], ["C", 0.1667, 0.1667, 0.4895], ["C", 0.3333, 0.5, 0.4895], ["C", 0.5, 0.8333, 0.4895], ["C", 0.5, 0.3333, 0.4895], ["C", 0.6667, 0.6667, 0.4895], ["C", 0.8333, 0.0, 0.4895], ["C", 0.6667, 0.1667, 0.4895], ["C", 0.8333, 0.5, 0.4895], ["C", 0.0, 0.8333, 0.4895], ["C", 0.0, 0.3333, 0.4895], ["Si", 0.1667, 0.6667, 0.447], ["Si", 0.3333, 0.0, 0.447], ["Si", 0.1667, 0.1667, 0.447], ["Si", 0.3333, 0.5, 0.447], ["Si", 0.5, 0.8333, 0.447], ["Si", 0.5, 0.3333, 0.447], ["Si", 0.6667, 0.6667, 0.447], ["Si", 0.8333, 0.0, 0.447], ["Si", 0.6667, 0.1667, 0.447], ["Si", 0.8333, 0.5, 0.447], ["Si", 0.0, 0.8333, 0.447], ["Si", 0.0, 0.3333, 0.447], ["C", 1.0, 0.5, 0.4329], ["C", 0.1667, 0.8333, 0.4329], ["C", 0.0, 0.0, 0.4329], ["C", 0.1667, 0.3333, 0.4329], ["C", 0.3333, 0.6667, 0.4329], ["C", 0.3333, 0.1667, 0.4329], ["C", 0.5, 0.5, 0.4329], ["C", 0.6667, 0.8333, 0.4329], ["C", 0.5, 1.0, 0.4329], ["C", 0.6667, 0.3333, 0.4329], ["C", 0.8333, 0.6667, 0.4329], ["C", 0.8333, 0.1667, 0.4329], ["Si", 1.0, 0.5, 0.3903], ["Si", 0.1667, 0.8333, 0.3903], ["Si", 0.0, 0.0, 0.3903], ["Si", 0.1667, 0.3333, 0.3903], ["Si", 0.3333, 0.6667, 0.3903], ["Si", 0.3333, 0.1667, 0.3903], ["Si", 0.5, 0.5, 0.3903], ["Si", 0.6667, 0.8333, 0.3903], ["Si", 0.5, 1.0, 0.3903], ["Si", 0.6667, 0.3333, 0.3903], ["Si", 0.8333, 0.6667, 0.3903], ["Si", 0.8333, 0.1667, 0.3903], ["C", 0.1667, 0.6667, 0.3761], ["C", 0.3333, 0.0, 0.3761], ["C", 0.1667, 0.1667, 0.3761], ["C", 0.3333, 0.5, 0.3761], ["C", 0.5, 0.8333, 0.3761], ["C", 0.5, 0.3333, 0.3761], ["C", 0.6667, 0.6667, 0.3761], ["C", 0.8333, 0.0, 0.3761], ["C", 0.6667, 0.1667, 0.3761], ["C", 0.8333, 0.5, 0.3761], ["C", 0.0, 0.8333, 0.3761], ["C", 0.0, 0.3333, 0.3761], ["H", 0.1667, 0.6667, 0.352], ["H", 0.3333, 0.0, 0.352], ["H", 0.1667, 0.1667, 0.352], ["H", 0.3333, 0.5, 0.352], ["H", 0.5, 0.8333, 0.352], ["H", 0.5, 0.3333, 0.352], ["H", 0.6667, 0.6667, 0.352], ["H", 0.8333, 0.0, 0.352], ["H", 0.6667, 0.1667, 0.352], ["H", 0.8333, 0.5, 0.352], ["H", 0.0, 0.8333, 0.352], ["H", 0.0, 0.3333, 0.352], ["Si", 0.9975, 0.5037, 0.0003], ["Si", 0.1659, 0.8382, 0.0003], ["Si", 0.9963, 0.0022, 0.9998], ["Si", 0.1648, 0.3403, 0.9991], ["Si", 0.3305, 0.6692, 0.0007], ["Si", 0.3319, 0.1725, 0.9999], ["Si", 0.4999, 0.5042, 0.9987], ["Si", 0.6613, 0.8365, 0.0004], ["Si", 0.4971, 0.0045, 0.0014], ["Si", 0.6665, 0.338, 0.0], ["Si", 0.833, 0.6693, 0.0004], ["Si", 0.8307, 0.1694, 0.0008], ["C", 0.1644, 0.6697, 0.014], ["C", 0.3309, 0.0051, 0.0146], ["C", 0.1632, 0.1711, 0.0132], ["C", 0.3321, 0.5026, 0.0136], ["C", 0.4964, 0.8354, 0.0149], ["C", 0.4992, 0.3371, 0.0137], ["C", 0.6661, 0.6706, 0.0136], ["C", 0.8305, 0.0015, 0.0141], ["C", 0.6655, 0.1706, 0.0143], ["C", 0.8329, 0.5036, 0.0147], ["C", 0.9984, 0.837, 0.0141], ["C", 0.9988, 0.3375, 0.0141], ["Si", 0.1662, 0.6672, 0.0567], ["Si", 0.3329, 0.0011, 0.0569], ["Si", 0.166, 0.1676, 0.0563], ["Si", 0.3331, 0.5001, 0.0564], ["Si", 0.4994, 0.8334, 0.057], ["Si", 0.4998, 0.3339, 0.0564], ["Si", 0.6665, 0.6671, 0.0564], ["Si", 0.8329, 1.0, 0.0567], ["Si", 0.6665, 0.1676, 0.0568], ["Si", 0.8334, 0.5006, 0.0569], ["Si", 0.9997, 0.8341, 0.0567], ["Si", 0.0001, 0.3342, 0.0567], ["C", 0.1667, 0.5, 0.0707], ["C", 0.3333, 0.8333, 0.0707], ["C", 0.1667, 1.0, 0.0707], ["C", 0.3333, 0.3333, 0.0707], ["C", 0.5, 0.6667, 0.0707], ["C", 0.5, 0.1667, 0.0707], ["C", 0.6667, 0.5, 0.0707], ["C", 0.8333, 0.8333, 0.0707], ["C", 0.6667, 1.0, 0.0707], ["C", 0.8333, 0.3333, 0.0707], ["C", 0.0, 0.6667, 0.0707], ["C", 0.0, 0.1667, 0.0707], ["Si", 0.1667, 0.5, 0.1134], ["Si", 0.3333, 0.8333, 0.1134], ["Si", 0.1667, 1.0, 0.1134], ["Si", 0.3333, 0.3333, 0.1134], ["Si", 0.5, 0.6667, 0.1134], ["Si", 0.5, 0.1667, 0.1134], ["Si", 0.6667, 0.5, 0.1134], ["Si", 0.8333, 0.8333, 0.1134], ["Si", 0.6667, 1.0, 0.1134], ["Si", 0.8333, 0.3333, 0.1134], ["Si", 0.0, 0.6667, 0.1134], ["Si", 0.0, 0.1667, 0.1134], ["C", 0.1667, 0.6667, 0.1276], ["C", 0.3333, 0.0, 0.1276], ["C", 0.1667, 0.1667, 0.1276], ["C", 0.3333, 0.5, 0.1276], ["C", 0.5, 0.8333, 0.1276], ["C", 0.5, 0.3333, 0.1276], ["C", 0.6667, 0.6667, 0.1276], ["C", 0.8333, 0.0, 0.1276], ["C", 0.6667, 0.1667, 0.1276], ["C", 0.8333, 0.5, 0.1276], ["C", 0.0, 0.8333, 0.1276], ["C", 0.0, 0.3333, 0.1276], ["Si", 0.1667, 0.6667, 0.1701], ["Si", 0.3333, 0.0, 0.1701], ["Si", 0.1667, 0.1667, 0.1701], ["Si", 0.3333, 0.5, 0.1701], ["Si", 0.5, 0.8333, 0.1701], ["Si", 0.5, 0.3333, 0.1701], ["Si", 0.6667, 0.6667, 0.1701], ["Si", 0.8333, 0.0, 0.1701], ["Si", 0.6667, 0.1667, 0.1701], ["Si", 0.8333, 0.5, 0.1701], ["Si", 0.0, 0.8333, 0.1701], ["Si", 0.0, 0.3333, 0.1701], ["C", 1.0, 0.5, 0.1841], ["C", 0.1667, 0.8333, 0.1841], ["C", 0.0, 0.0, 0.1841], ["C", 0.1667, 0.3333, 0.1841], ["C", 0.3333, 0.6667, 0.1841], ["C", 0.3333, 0.1667, 0.1841], ["C", 0.5, 0.5, 0.1841], ["C", 0.6667, 0.8333, 0.1841], ["C", 0.5, 1.0, 0.1841], ["C", 0.6667, 0.3333, 0.1841], ["C", 0.8333, 0.6667, 0.1841], ["C", 0.8333, 0.1667, 0.1841], ["Si", 1.0, 0.5, 0.2268], ["Si", 0.1667, 0.8333, 0.2268], ["Si", 0.0, 0.0, 0.2268], ["Si", 0.1667, 0.3333, 0.2268], ["Si", 0.3333, 0.6667, 0.2268], ["Si", 0.3333, 0.1667, 0.2268], ["Si", 0.5, 0.5, 0.2268], ["Si", 0.6667, 0.8333, 0.2268], ["Si", 0.5, 1.0, 0.2268], ["Si", 0.6667, 0.3333, 0.2268], ["Si", 0.8333, 0.6667, 0.2268], ["Si", 0.8333, 0.1667, 0.2268], ["C", 0.1667, 0.6667, 0.241], ["C", 0.3333, 0.0, 0.241], ["C", 0.1667, 0.1667, 0.241], ["C", 0.3333, 0.5, 0.241], ["C", 0.5, 0.8333, 0.241], ["C", 0.5, 0.3333, 0.241], ["C", 0.6667, 0.6667, 0.241], ["C", 0.8333, 0.0, 0.241], ["C", 0.6667, 0.1667, 0.241], ["C", 0.8333, 0.5, 0.241], ["C", 0.0, 0.8333, 0.241], ["C", 0.0, 0.3333, 0.241], ["H", 0.1667, 0.6667, 0.2651], ["H", 0.3333, 0.0, 0.2651], ["H", 0.1667, 0.1667, 0.2651], ["H", 0.3333, 0.5, 0.2651], ["H", 0.5, 0.8333, 0.2651], ["H", 0.5, 0.3333, 0.2651], ["H", 0.6667, 0.6667, 0.2651], ["H", 0.8333, 0.0, 0.2651], ["H", 0.6667, 0.1667, 0.2651], ["H", 0.8333, 0.5, 0.2651], ["H", 0.0, 0.8333, 0.2651], ["H", 0.0, 0.3333, 0.2651], ["O", 0.9986, 0.3381, 0.9068], ["O", 0.5836, 0.0247, 0.9046], ["O", 0.338, 0.0458, 0.9069], ["Hf", 0.6848, 0.7199, 0.7459], ["Y", 0.4257, 0.5553, 0.6844], ["Y", 0.9429, 0.8495, 0.6825], ["O", 0.5281, 0.7389, 0.7193], ["O", 0.3221, 0.5703, 0.8275], ["Hf", 0.4889, 0.8587, 0.9361], ["Hf", 0.654, 0.5099, 0.8663], ["Y", 0.6561, 0.9807, 0.6836], ["O", 0.9903, 0.6986, 0.7081], ["O", 0.8561, 0.013, 0.907], ["O", 0.4734, 0.0821, 0.8452], ["O", 0.5284, 0.4991, 0.6526], ["O", 0.826, 0.662, 0.7663], ["O", 0.6813, 0.3544, 0.9636], ["O", 0.0121, 0.5253, 0.656], ["O", 0.6366, 0.0829, 0.7915], ["Hf", 0.2078, 0.1844, 0.6826], ["Hf", 0.8858, 0.3589, 0.8689], ["O", 0.6923, 0.3514, 0.8461], ["O", 0.6796, 0.3347, 0.6549], ["Hf", 0.5395, 0.6628, 0.8141], ["Hf", 0.5732, 0.2176, 0.8112], ["Hf", 0.7673, 0.2455, 0.7529], ["O", 0.499, 0.9855, 0.6561], ["O", 0.3248, 0.6709, 0.9634], ["O", 0.0262, 0.9662, 0.7793], ["O", 0.8403, 0.169, 0.9643], ["O", 0.1528, 0.1673, 0.9143], ["O", 0.7786, 0.3757, 0.7884], ["Hf", 0.0722, 0.7608, 0.872], ["Y", 0.3699, 0.3644, 0.9269], ["Hf", 0.1836, 0.0012, 0.9351], ["O", 0.8327, 0.1639, 0.6567], ["O", 0.7325, 0.3371, 0.9023], ["O", 0.8254, 0.9199, 0.8496], ["Y", 0.0042, 0.3522, 0.684], ["Hf", 0.5238, 0.1648, 0.8856], ["O", 0.4913, 0.9991, 0.9652], ["O", 0.6478, 0.8382, 0.9632], ["O", 0.1662, 0.8488, 0.9637], ["O", 0.0123, 0.5875, 0.9054], ["O", 0.0349, 0.1956, 0.7069], ["Y", 0.1946, 0.7222, 0.6839], ["O", 0.5256, 0.5923, 0.8606], ["O", 0.2881, 0.4951, 0.9038], ["O", 0.7365, 0.5959, 0.9076], ["Y", 0.8076, 0.029, 0.808], ["O", 0.9966, 0.5078, 0.9625], ["O", 0.1386, 0.9476, 0.8452], ["O", 0.464, 0.5651, 0.7704], ["O", 0.2062, 0.2406, 0.7697], ["Y", 0.2596, 0.7466, 0.8103], ["O", 0.7918, 0.1548, 0.8553], ["Hf", 0.2025, 0.0825, 0.8059], ["O", 0.6267, 0.5384, 0.721], ["O", 0.0526, 0.7131, 0.798], ["O", 0.8326, 0.6636, 0.6538], ["O", 0.3207, 0.1754, 0.9629], ["Y", 0.7857, 0.7966, 0.9302], ["O", 0.1384, 0.0211, 0.7166], ["O", 0.8865, 0.6242, 0.8528], ["Hf", 0.3331, 0.6463, 0.7456], ["O", 0.2161, 0.5415, 0.7088], ["O", 0.3393, 0.1736, 0.6537], ["O", 0.5359, 0.8297, 0.8433], ["Y", 0.0644, 0.8068, 0.7521], ["Y", 0.4405, 0.3525, 0.7529], ["O", 0.2285, 0.7246, 0.8586], ["O", 0.6872, 0.8318, 0.656], ["O", 0.993, 0.0014, 0.9619], ["O", 0.4386, 0.8067, 0.7786], ["Hf", 0.6869, 0.9534, 0.8749], ["O", 0.9204, 0.1912, 0.77], ["O", 0.5442, 0.2116, 0.7574], ["O", 0.4099, 0.2568, 0.8053], ["O", 0.2988, 0.9704, 0.7849], ["O", 0.0123, 0.4363, 0.8346], ["O", 0.1507, 0.852, 0.6544], ["O", 0.8475, 0.3659, 0.7169], ["O", 0.4867, 0.338, 0.8882], ["Hf", 0.3793, 0.6595, 0.873], ["O", 0.3437, 0.3415, 0.7097], ["O", 0.498, 0.5054, 0.9625], ["O", 0.3405, 0.6708, 0.655], ["O", 0.6956, 0.8193, 0.7876], ["Hf", 0.8474, 0.5737, 0.8044], ["O", 0.5772, 0.7763, 0.9042], ["Y", 0.0367, 0.0519, 0.8703], ["Hf", 0.82, 0.4949, 0.9339], ["Hf", 0.4608, 0.9824, 0.7569], ["O", 0.0918, 0.1732, 0.828], ["O", 0.1882, 0.3429, 0.656], ["Hf", 0.16, 0.5484, 0.9293], ["O", 0.158, 0.3502, 0.9611], ["O", 0.3098, 0.7423, 0.9111], ["O", 0.6584, 0.5622, 0.8186], ["O", 0.0222, 0.8685, 0.9045], ["O", 0.297, 0.8206, 0.7311], ["O", 0.028, 0.0351, 0.6538], ["O", 0.8474, 0.8947, 0.7259], ["Hf", 0.9824, 0.1825, 0.9344], ["Hf", 0.0275, 0.0981, 0.7447], ["O", 0.1743, 0.5579, 0.7749], ["Y", 0.7633, 0.4918, 0.6886], ["Y", 0.1358, 0.3793, 0.8037], ["O", 0.6417, 0.0556, 0.7302], ["O", 0.8367, 0.666, 0.9632]]}, "structure_after_r2scan": {"lattice_angstrom": [[9.228, 5.328, 0.0], [-9.228, 5.328, 0.0], [0.0, 0.0, 44.409]], "sites_fractional": [["Si", 0.0024, 0.5037, 0.6181], ["Si", 0.1649, 0.8372, 0.6175], ["Si", 0.005, 0.005, 0.616], ["Si", 0.1731, 0.3342, 0.6174], ["Si", 0.3378, 0.6677, 0.6175], ["Si", 0.3385, 0.1673, 0.6165], ["Si", 0.5077, 0.4976, 0.6161], ["Si", 0.6717, 0.8309, 0.6179], ["Si", 0.4999, 0.9965, 0.6181], ["Si", 0.6683, 0.3295, 0.6177], ["Si", 0.832, 0.6624, 0.6165], ["Si", 0.8336, 0.1657, 0.6176], ["C", 0.1695, 0.6695, 0.6041], ["C", 0.3348, 0.9989, 0.6034], ["C", 0.1715, 0.1691, 0.6024], ["C", 0.3376, 0.5003, 0.6036], ["C", 0.5041, 0.8323, 0.6036], ["C", 0.5037, 0.331, 0.6022], ["C", 0.6696, 0.6666, 0.6023], ["C", 0.8358, 0.0008, 0.6033], ["C", 0.6671, 0.1634, 0.6033], ["C", 0.8353, 0.4983, 0.6031], ["C", 0.9984, 0.8337, 0.603], ["C", 0.0035, 0.3348, 0.6048], ["Si", 0.1671, 0.6674, 0.561], ["Si", 0.3338, 0.9997, 0.5607], ["Si", 0.1676, 0.1674, 0.5602], ["Si", 0.334, 0.5, 0.5607], ["Si", 0.5009, 0.8331, 0.5609], ["Si", 0.5007, 0.3326, 0.5603], ["Si", 0.6672, 0.667, 0.5602], ["Si", 0.8332, 0.9999, 0.5606], ["Si", 0.6663, 0.1658, 0.5608], ["Si", 0.8336, 0.4995, 0.5606], ["Si", 0.9994, 0.8332, 0.5604], ["Si", 0.0005, 0.3336, 0.5611], ["C", 0.1667, 0.5, 0.5463], ["C", 0.3333, 0.8333, 0.5463], ["C", 0.1667, 1.0, 0.5463], ["C", 0.3333, 0.3333, 0.5463], ["C", 0.5, 0.6667, 0.5463], ["C", 0.5, 0.1667, 0.5463], ["C", 0.6667, 0.5, 0.5463], ["C", 0.8333, 0.8333, 0.5463], ["C", 0.6667, 1.0, 0.5463], ["C", 0.8333, 0.3333, 0.5463], ["C", 0.0, 0.6667, 0.5463], ["C", 0.0, 0.1667, 0.5463], ["Si", 0.1667, 0.5, 0.5037], ["Si", 0.3333, 0.8333, 0.5037], ["Si", 0.1667, 1.0, 0.5037], ["Si", 0.3333, 0.3333, 0.5037], ["Si", 0.5, 0.6667, 0.5037], ["Si", 0.5, 0.1667, 0.5037], ["Si", 0.6667, 0.5, 0.5037], ["Si", 0.8333, 0.8333, 0.5037], ["Si", 0.6667, 1.0, 0.5037], ["Si", 0.8333, 0.3333, 0.5037], ["Si", 0.0, 0.6667, 0.5037], ["Si", 0.0, 0.1667, 0.5037], ["C", 0.1667, 0.6667, 0.4895], ["C", 0.3333, 0.0, 0.4895], ["C", 0.1667, 0.1667, 0.4895], ["C", 0.3333, 0.5, 0.4895], ["C", 0.5, 0.8333, 0.4895], ["C", 0.5, 0.3333, 0.4895], ["C", 0.6667, 0.6667, 0.4895], ["C", 0.8333, 0.0, 0.4895], ["C", 0.6667, 0.1667, 0.4895], ["C", 0.8333, 0.5, 0.4895], ["C", 0.0, 0.8333, 0.4895], ["C", 0.0, 0.3333, 0.4895], ["Si", 0.1667, 0.6667, 0.447], ["Si", 0.3333, 0.0, 0.447], ["Si", 0.1667, 0.1667, 0.447], ["Si", 0.3333, 0.5, 0.447], ["Si", 0.5, 0.8333, 0.447], ["Si", 0.5, 0.3333, 0.447], ["Si", 0.6667, 0.6667, 0.447], ["Si", 0.8333, 0.0, 0.447], ["Si", 0.6667, 0.1667, 0.447], ["Si", 0.8333, 0.5, 0.447], ["Si", 0.0, 0.8333, 0.447], ["Si", 0.0, 0.3333, 0.447], ["C", 1.0, 0.5, 0.4329], ["C", 0.1667, 0.8333, 0.4329], ["C", 0.0, 0.0, 0.4329], ["C", 0.1667, 0.3333, 0.4329], ["C", 0.3333, 0.6667, 0.4329], ["C", 0.3333, 0.1667, 0.4329], ["C", 0.5, 0.5, 0.4329], ["C", 0.6667, 0.8333, 0.4329], ["C", 0.5, 1.0, 0.4329], ["C", 0.6667, 0.3333, 0.4329], ["C", 0.8333, 0.6667, 0.4329], ["C", 0.8333, 0.1667, 0.4329], ["Si", 1.0, 0.5, 0.3903], ["Si", 0.1667, 0.8333, 0.3903], ["Si", 0.0, 0.0, 0.3903], ["Si", 0.1667, 0.3333, 0.3903], ["Si", 0.3333, 0.6667, 0.3903], ["Si", 0.3333, 0.1667, 0.3903], ["Si", 0.5, 0.5, 0.3903], ["Si", 0.6667, 0.8333, 0.3903], ["Si", 0.5, 1.0, 0.3903], ["Si", 0.6667, 0.3333, 0.3903], ["Si", 0.8333, 0.6667, 0.3903], ["Si", 0.8333, 0.1667, 0.3903], ["C", 0.1667, 0.6667, 0.3761], ["C", 0.3333, 0.0, 0.3761], ["C", 0.1667, 0.1667, 0.3761], ["C", 0.3333, 0.5, 0.3761], ["C", 0.5, 0.8333, 0.3761], ["C", 0.5, 0.3333, 0.3761], ["C", 0.6667, 0.6667, 0.3761], ["C", 0.8333, 0.0, 0.3761], ["C", 0.6667, 0.1667, 0.3761], ["C", 0.8333, 0.5, 0.3761], ["C", 0.0, 0.8333, 0.3761], ["C", 0.0, 0.3333, 0.3761], ["H", 0.1667, 0.6667, 0.352], ["H", 0.3333, 0.0, 0.352], ["H", 0.1667, 0.1667, 0.352], ["H", 0.3333, 0.5, 0.352], ["H", 0.5, 0.8333, 0.352], ["H", 0.5, 0.3333, 0.352], ["H", 0.6667, 0.6667, 0.352], ["H", 0.8333, 0.0, 0.352], ["H", 0.6667, 0.1667, 0.352], ["H", 0.8333, 0.5, 0.352], ["H", 0.0, 0.8333, 0.352], ["H", 0.0, 0.3333, 0.352], ["Si", 0.9961, 0.4992, 0.0004], ["Si", 0.1646, 0.8337, 0.0003], ["Si", 0.9949, 0.9979, 0.9997], ["Si", 0.1634, 0.3361, 0.999], ["Si", 0.3293, 0.6653, 0.0009], ["Si", 0.3308, 0.1679, 0.9995], ["Si", 0.4987, 0.5007, 0.9984], ["Si", 0.6607, 0.8329, 0.0004], ["Si", 0.496, 0.0006, 0.0007], ["Si", 0.6647, 0.3333, 0.9995], ["Si", 0.832, 0.6649, 0.0001], ["Si", 0.8298, 0.1656, 0.0004], ["C", 0.1632, 0.666, 0.014], ["C", 0.3303, 0.0016, 0.0143], ["C", 0.1626, 0.1675, 0.0128], ["C", 0.3311, 0.4992, 0.0135], ["C", 0.4956, 0.8325, 0.0146], ["C", 0.498, 0.3335, 0.0133], ["C", 0.6652, 0.6671, 0.0133], ["C", 0.8297, 0.9984, 0.014], ["C", 0.6644, 0.1669, 0.0139], ["C", 0.8311, 0.4993, 0.0144], ["C", 0.9974, 0.8332, 0.0139], ["C", 0.9977, 0.3336, 0.0139], ["Si", 0.1659, 0.6665, 0.0567], ["Si", 0.3329, 0.0005, 0.0567], ["Si", 0.1658, 0.167, 0.0562], ["Si", 0.3328, 0.4994, 0.0564], ["Si", 0.4992, 0.8329, 0.0569], ["Si", 0.4996, 0.3332, 0.0562], ["Si", 0.6663, 0.6665, 0.0563], ["Si", 0.8327, 0.9994, 0.0566], ["Si", 0.6663, 0.1669, 0.0565], ["Si", 0.8329, 0.4997, 0.0567], ["Si", 0.9994, 0.8333, 0.0566], ["Si", 0.9999, 0.3335, 0.0566], ["C", 0.1667, 0.5, 0.0707], ["C", 0.3333, 0.8333, 0.0707], ["C", 0.1667, 1.0, 0.0707], ["C", 0.3333, 0.3333, 0.0707], ["C", 0.5, 0.6667, 0.0707], ["C", 0.5, 0.1667, 0.0707], ["C", 0.6667, 0.5, 0.0707], ["C", 0.8333, 0.8333, 0.0707], ["C", 0.6667, 1.0, 0.0707], ["C", 0.8333, 0.3333, 0.0707], ["C", 0.0, 0.6667, 0.0707], ["C", 0.0, 0.1667, 0.0707], ["Si", 0.1667, 0.5, 0.1134], ["Si", 0.3333, 0.8333, 0.1134], ["Si", 0.1667, 1.0, 0.1134], ["Si", 0.3333, 0.3333, 0.1134], ["Si", 0.5, 0.6667, 0.1134], ["Si", 0.5, 0.1667, 0.1134], ["Si", 0.6667, 0.5, 0.1134], ["Si", 0.8333, 0.8333, 0.1134], ["Si", 0.6667, 1.0, 0.1134], ["Si", 0.8333, 0.3333, 0.1134], ["Si", 0.0, 0.6667, 0.1134], ["Si", 0.0, 0.1667, 0.1134], ["C", 0.1667, 0.6667, 0.1276], ["C", 0.3333, 0.0, 0.1276], ["C", 0.1667, 0.1667, 0.1276], ["C", 0.3333, 0.5, 0.1276], ["C", 0.5, 0.8333, 0.1276], ["C", 0.5, 0.3333, 0.1276], ["C", 0.6667, 0.6667, 0.1276], ["C", 0.8333, 0.0, 0.1276], ["C", 0.6667, 0.1667, 0.1276], ["C", 0.8333, 0.5, 0.1276], ["C", 0.0, 0.8333, 0.1276], ["C", 0.0, 0.3333, 0.1276], ["Si", 0.1667, 0.6667, 0.1701], ["Si", 0.3333, 0.0, 0.1701], ["Si", 0.1667, 0.1667, 0.1701], ["Si", 0.3333, 0.5, 0.1701], ["Si", 0.5, 0.8333, 0.1701], ["Si", 0.5, 0.3333, 0.1701], ["Si", 0.6667, 0.6667, 0.1701], ["Si", 0.8333, 0.0, 0.1701], ["Si", 0.6667, 0.1667, 0.1701], ["Si", 0.8333, 0.5, 0.1701], ["Si", 0.0, 0.8333, 0.1701], ["Si", 0.0, 0.3333, 0.1701], ["C", 1.0, 0.5, 0.1841], ["C", 0.1667, 0.8333, 0.1841], ["C", 0.0, 0.0, 0.1841], ["C", 0.1667, 0.3333, 0.1841], ["C", 0.3333, 0.6667, 0.1841], ["C", 0.3333, 0.1667, 0.1841], ["C", 0.5, 0.5, 0.1841], ["C", 0.6667, 0.8333, 0.1841], ["C", 0.5, 1.0, 0.1841], ["C", 0.6667, 0.3333, 0.1841], ["C", 0.8333, 0.6667, 0.1841], ["C", 0.8333, 0.1667, 0.1841], ["Si", 1.0, 0.5, 0.2268], ["Si", 0.1667, 0.8333, 0.2268], ["Si", 0.0, 0.0, 0.2268], ["Si", 0.1667, 0.3333, 0.2268], ["Si", 0.3333, 0.6667, 0.2268], ["Si", 0.3333, 0.1667, 0.2268], ["Si", 0.5, 0.5, 0.2268], ["Si", 0.6667, 0.8333, 0.2268], ["Si", 0.5, 1.0, 0.2268], ["Si", 0.6667, 0.3333, 0.2268], ["Si", 0.8333, 0.6667, 0.2268], ["Si", 0.8333, 0.1667, 0.2268], ["C", 0.1667, 0.6667, 0.241], ["C", 0.3333, 0.0, 0.241], ["C", 0.1667, 0.1667, 0.241], ["C", 0.3333, 0.5, 0.241], ["C", 0.5, 0.8333, 0.241], ["C", 0.5, 0.3333, 0.241], ["C", 0.6667, 0.6667, 0.241], ["C", 0.8333, 0.0, 0.241], ["C", 0.6667, 0.1667, 0.241], ["C", 0.8333, 0.5, 0.241], ["C", 0.0, 0.8333, 0.241], ["C", 0.0, 0.3333, 0.241], ["H", 0.1667, 0.6667, 0.2651], ["H", 0.3333, 0.0, 0.2651], ["H", 0.1667, 0.1667, 0.2651], ["H", 0.3333, 0.5, 0.2651], ["H", 0.5, 0.8333, 0.2651], ["H", 0.5, 0.3333, 0.2651], ["H", 0.6667, 0.6667, 0.2651], ["H", 0.8333, 0.0, 0.2651], ["H", 0.6667, 0.1667, 0.2651], ["H", 0.8333, 0.5, 0.2651], ["H", 0.0, 0.8333, 0.2651], ["H", 0.0, 0.3333, 0.2651], ["O", 0.9923, 0.3262, 0.9061], ["O", 0.5828, 0.0141, 0.9049], ["O", 0.321, 0.0177, 0.9057], ["Hf", 0.6744, 0.6891, 0.7469], ["Y", 0.4109, 0.5364, 0.6836], ["Y", 0.9382, 0.8359, 0.6824], ["O", 0.5161, 0.7027, 0.7206], ["O", 0.3159, 0.5475, 0.8284], ["Hf", 0.4868, 0.8478, 0.9368], ["Hf", 0.6508, 0.49, 0.8674], ["Y", 0.6593, 0.9875, 0.6815], ["O", 0.9823, 0.6788, 0.7075], ["O", 0.8535, 0.0032, 0.9068], ["O", 0.4744, 0.0686, 0.8465], ["O", 0.5244, 0.4951, 0.6521], ["O", 0.8116, 0.6294, 0.7677], ["O", 0.6764, 0.3446, 0.9628], ["O", 0.0075, 0.5125, 0.6558], ["O", 0.6275, 0.0573, 0.7915], ["Hf", 0.1977, 0.1682, 0.6821], ["Hf", 0.8823, 0.3457, 0.8678], ["O", 0.6975, 0.3429, 0.843], ["O", 0.6741, 0.3263, 0.6539], ["Hf", 0.5336, 0.6407, 0.815], ["Hf", 0.5682, 0.1956, 0.8109], ["Hf", 0.7551, 0.2168, 0.7521], ["O", 0.4978, 0.984, 0.6549], ["O", 0.3235, 0.6647, 0.9635], ["O", 0.0146, 0.9425, 0.7792], ["O", 0.8392, 0.1638, 0.9638], ["O", 0.1505, 0.1575, 0.9139], ["O", 0.7668, 0.3496, 0.7864], ["Hf", 0.0728, 0.7472, 0.8736], ["Y", 0.3672, 0.3554, 0.9273], ["Hf", 0.1761, 0.9904, 0.9356], ["O", 0.8327, 0.1634, 0.655], ["O", 0.7283, 0.3345, 0.8999], ["O", 0.82, 0.9008, 0.8503], ["Y", 0.0021, 0.3409, 0.6846], ["Hf", 0.5114, 0.1438, 0.8871], ["O", 0.4891, 0.9929, 0.9643], ["O", 0.6474, 0.8327, 0.963], ["O", 0.1641, 0.8404, 0.9636], ["O", 0.013, 0.5798, 0.9067], ["O", 0.0105, 0.1642, 0.7056], ["Y", 0.1895, 0.7101, 0.6837], ["O", 0.5202, 0.5717, 0.8617], ["O", 0.2816, 0.4809, 0.904], ["O", 0.7308, 0.5847, 0.9079], ["Y", 0.8041, 0.005, 0.8078], ["O", 0.9938, 0.4993, 0.9626], ["O", 0.1316, 0.9263, 0.845], ["O", 0.4584, 0.5374, 0.7719], ["O", 0.1973, 0.2144, 0.7692], ["Y", 0.2413, 0.7097, 0.8104], ["O", 0.7918, 0.1413, 0.8544], ["Hf", 0.1928, 0.0562, 0.8055], ["O", 0.6193, 0.5087, 0.7217], ["O", 0.0398, 0.6815, 0.7968], ["O", 0.8274, 0.6536, 0.6536], ["O", 0.3194, 0.167, 0.9621], ["Y", 0.7809, 0.7856, 0.9304], ["O", 0.1337, 0.0063, 0.7153], ["O", 0.8889, 0.6052, 0.8543], ["Hf", 0.3245, 0.6229, 0.7454], ["O", 0.2047, 0.5241, 0.7081], ["O", 0.3337, 0.1673, 0.6533], ["O", 0.5332, 0.811, 0.8436], ["Y", 0.0437, 0.778, 0.7528], ["Y", 0.432, 0.3275, 0.7521], ["O", 0.2244, 0.7062, 0.8586], ["O", 0.685, 0.8326, 0.6552], ["O", 0.9909, 0.9946, 0.9616], ["O", 0.4251, 0.7777, 0.7793], ["Hf", 0.684, 0.9413, 0.8749], ["O", 0.9087, 0.1637, 0.7687], ["O", 0.5315, 0.1821, 0.7569], ["O", 0.4015, 0.2299, 0.8048], ["O", 0.2818, 0.9406, 0.7843], ["O", 0.0081, 0.4222, 0.8329], ["O", 0.147, 0.8412, 0.6543], ["O", 0.8312, 0.3346, 0.7156], ["O", 0.4772, 0.3176, 0.888], ["Hf", 0.3779, 0.6449, 0.8736], ["O", 0.3273, 0.3261, 0.7099], ["O", 0.4971, 0.5012, 0.962], ["O", 0.3365, 0.6634, 0.6547], ["O", 0.6865, 0.7954, 0.7878], ["Hf", 0.8376, 0.5417, 0.8061], ["O", 0.5742, 0.7653, 0.9043], ["Y", 0.032, 0.0344, 0.8707], ["Hf", 0.8181, 0.4862, 0.934], ["Hf", 0.4494, 0.9549, 0.7578], ["O", 0.0786, 0.1462, 0.8272], ["O", 0.1825, 0.3328, 0.6557], ["Hf", 0.1596, 0.5399, 0.9302], ["O", 0.1569, 0.3438, 0.9605], ["O", 0.3091, 0.7308, 0.9108], ["O", 0.6573, 0.5469, 0.8201], ["O", 0.0146, 0.8557, 0.9049], ["O", 0.2911, 0.7961, 0.7309], ["O", 0.0217, 0.0222, 0.6532], ["O", 0.8448, 0.8621, 0.7275], ["Hf", 0.9797, 0.1738, 0.9342], ["Hf", 0.0189, 0.0749, 0.744], ["O", 0.1655, 0.5254, 0.7744], ["Y", 0.7603, 0.4767, 0.6884], ["Y", 0.1346, 0.3552, 0.8042], ["O", 0.6274, 0.026, 0.7298], ["O", 0.8354, 0.6581, 0.9628]]}, "definitions": "The barrier for holes is the channel's valence edge less the insulator's, and that for electrons is the insulator's conduction edge less the channel's. By our own rule, the glass's valence edge passes over one filled level for every 20 anions, which in oxides usually puts it 0.2 to 0.7 eV under the highest, and with nitrogen can put it further. Its conduction edge passes over up to as many empty levels that are spread over fewer than ten atoms.", "run_times": ["r²SCAN and HSE06 on the channel's crystal (8 atoms): 8 s on 16 vCPUs (Intel Xeon).", "melt, quench and vibrations of the glass with PET-MAD, 6 runs (98 atoms): 840 to 2,574 s each on 4 vCPUs (AMD EPYC, Intel Xeon).", "r²SCAN relaxation of the glass in the DFT code, 6 runs (98 atoms): 110 to 1,325 s each on 16 vCPUs (AMD EPYC, Intel Xeon).", "levels of the glass in the DFT code, once with HSE06 and twice with dielectric-dependent PBE0, 6 runs (98 atoms): 412 to 1,794 s each on 16 vCPUs (AMD EPYC, Intel Xeon).", "melt and quench of the insulator on the channel with PET-MAD, 10 runs (278 atoms): 1,078 to 1,983 s each on 16 vCPUs (AMD EPYC).", "r²SCAN relaxation of the stack in the DFT code, 10 runs (374 atoms): 321 to 508 s each on 16 vCPUs (Intel Xeon)."]}